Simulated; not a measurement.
{"formula": "Sc2Ru5SnB2", "space_group": "P4/mbm", "property": "Mössbauer parameters", "of": {"nucleus": "99Ru"}, "method": {"name": "r²SCAN", "program": "dft", "known_error": "In our tests its isomer shifts missed 11 measured ones by 0.06 mm/s on average, of a range of 1.9."}, "notes": ["The parameters are for atoms at rest. Velocities are for the γ ray of 89.4 keV. The coupling is eQVzz, for the excited level's tabulated quadrupole moment Q of +231 mb (Stone, IAEA, INDC(NDS)-0833, 2021). A site's number counts its element's sites in the structure's order.", "The isomer shift is against Ru metal, from the density at the nucleus by a straight line that is fitted to the measured shifts of 11 sites. Four of those are complex ions, which we calculated in salts of our own choice. We haven't compared this nucleus's calculated couplings with measured ones.", "Spin–orbit coupling is left out, which can move the gradients at and beside Sn. In our tests it moved some heavy elements' by next to nothing, and Bi's in Bi₂Se₃ by over half."], "structure": {"cell": {"a": 9.48, "c": 3.061}, "sites": [["Sc", "4g", 0.1753, 0.6753, 0], ["Ru", "2c", 0, 0.5, 0.5], ["Ru", "8j", 0.0712, 0.2221, 0.5], ["Sn", "2a", 0, 0, 0], ["B", "4g", 0.378, 0.878, 0]], "relaxed_in": "r²SCAN", "starting_structure": "a calculated one from the Alexandria database"}, "values": {"sites": {"Ru1": {"isomer_shift_mm_per_s": -0.14, "quadrupole_coupling_mm_per_s": -0.57, "Vzz_1e21_V_per_m2": -7.36, "asymmetry": 0.69, "Vzz_axis": "at right angles to c"}, "Ru2": {"isomer_shift_mm_per_s": -0.34, "quadrupole_coupling_mm_per_s": 0.19, "Vzz_1e21_V_per_m2": 2.5, "asymmetry": 0.7, "Vzz_axis": "at right angles to c"}}, "mean_isomer_shift_mm_per_s": -0.3}, "ground_state": {"method": "r²SCAN", "program": "dft", "energy_above_hull_meV_per_atom": 22, "magnetic_order": "none"}, "notes_on_the_results": {"notes": ["At Ru2, a coarser mesh of k-points changes the quadrupole coupling by 0.02 mm/s.", "By Löwdin's projections, Ru1's d orbitals hold 7.31 electrons, and dxy + dx²−y² − (dxz + dyz)/2 − dz² is +0.26, with z along the axis of Vzz; Ru2's d orbitals hold 7.45 electrons, and dxy + dx²−y² − (dxz + dyz)/2 − dz² is −0.25, with z along the axis of Vzz. These counts move charge from anions to cations, so they compare only between sites with like neighbours, and to about 0.03 electron. A positive imbalance makes Vzz more positive, but uneven p orbitals, which aren't counted, often outweigh it."]}, "run_times": {"this_property": ["r²SCAN single point with electric field gradients, 2 runs (20 atoms): 12 s (324 k-points) and 18 s (700 k-points) on 16 vCPUs (AMD EPYC).", "r²SCAN single point (20 atoms, 324 k-points): 17 s on 16 vCPUs (AMD EPYC).", "Together these used 13 vCPU-minutes."]}}